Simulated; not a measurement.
{"formula": "CsYCuBr5", "space_group": "C2/c", "property": "Bader charges", "method": {"name": "r²SCAN+rVV10, with Bader's analysis of the density", "program": "our DFT code", "known_error": "In our tests on over 100 crystals, our DFT code's and VASP's mean charges of an element differed by 0.01 e in the median, and by about 0.3 e at most, in perchlorates, where our DFT code's match a calculation with all the electrons."}, "notes": ["A Bader charge is not an oxidation state: in a salt it's usually smaller, and in an alloy it also counts how the atoms share the space.", "Our own script averages the atoms' charges, and gives any maximum of the density on a bond between two like atoms of a non-metal or metalloid to those atoms.", "The remaining notes are on the crystal's structure and ground state.", "r²SCAN binds monovalent Cu in halides too weakly against divalent Cu and the metal, by 0.3 to 0.5 eV for each Cu atom in our tests against measurement. So it makes the real CuCl, CuBr and CuI unstable, and halides with less Cu too stable.", "r²SCAN+rVV10 puts Cu's and Ag's filled d levels too high, so such a compound's gap is typically 1 to 2 eV too narrow, and can close."], "structure": {"cell": {"a": 9.263, "b": 12.256, "c": 10.345, "beta": 111.1}, "sites": [["Cs", "4e", 0, 0.3604, 0.25], ["Y", "4a", 0, 0, 0], ["Cu", "4e", 0, 0.6898, 0.25], ["Br", "4e", 0, 0.0777, 0.25], ["Br", "8f", 0.1091, 0.2063, 0.6062], ["Br", "8f", 0.2, 0.415, 0.9376]], "relaxed_in": "r²SCAN+rVV10", "starting_structure": "a calculated one from the Alexandria database"}, "values": {"mean_charges_e": {"Cs": 0.85, "Y": 2.08, "Cu": 0.57, "Br": -0.7}, "mean_basin_volumes_Å3": {"Cs": 38.7, "Y": 14.8, "Cu": 16.3, "Br": 39.9}}, "ground_state": {"method": "r²SCAN+rVV10", "program": "our DFT code", "energy_above_hull_meV_per_atom": 70, "magnetic_order": "none"}, "run_times": {"this_property": ["Our DFT code, r²SCAN+rVV10 single point with Bader charges (16 atoms, 84 k-points): 12 s on 16 vCPUs (AMD EPYC)."]}}